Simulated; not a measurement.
{"reaction": "BCl2(OEt) → BCl2(OH) + C2H4", "what": "Loss of an alkene from OEt in dichloro(ethoxy)borane, in the gas", "ligands": {"OEt": "ethoxo", "OH": "hydroxo"}, "about": "Each species is calculated as one uncharged molecule in vacuum, in its lowest form found, whatever its form in a real solid, liquid or vapour. Molecules are chosen to fill series, and some have never been made.", "series": ["Loss of an alkene from OEt in MCl2(OEt), in the gas", "Loss of an alkene from X in BCl2X, in the gas", "Loss of an alkene from OEt in B(OEt)Z2, in the gas"], "method": {"program": "The DFT code, in Gaussian basis sets, with all electrons and scalar relativity (X2C).", "structures": "Shapes, conformers and spins were searched with the learned potential OrbMol-v2. The lowest few of each spin were then relaxed in PBE0-D3(BJ), which also gave the harmonic vibrations. That used x2c-TZVPPall on C and H, and the energies' basis on other atoms.", "energies": "Single points on those structures, each with a search for lower electronic states, in x2c-TZVPPall (quadruple zeta from K on) with added diffuse functions, and with no counterpoise correction. Open shells are unrestricted, and so is a singlet where that lowers it. Each species has the spin that is lowest in ωB97M-V, which is the main method. ωB97M(2) is a double hybrid.", "CCSD(T)": "On restricted Hartree–Fock orbitals, in x2c-TZVPPall, plus MP2's change on going to x2c-QZVPPall with added diffuse functions. Hf to Hg instead have cc-pwCVTZ-PP and cc-pwCVQZ-PP, with core potentials. The valence is correlated, with any shells just under it, and the rest is frozen. It isn't extrapolated to a complete basis.", "thermal_terms": "An ideal gas at 1 bar, of rigid rotors with PBE0-D3(BJ)'s unscaled harmonic vibrations. The entropy of modes under about 100 cm⁻¹ is damped by Grimme's formula. Only one conformer counts, so entropies and free energies of floppy molecules are rough. All the methods share these terms, and the spin–orbit shift.", "charges_and_bond_orders": "Intrinsic charges and spin populations come from the DFT code's own form of intrinsic atomic orbitals, and bond orders are Wiberg–Mayer indices in similar orbitals.", "spin_orbit_coupling": "Only degenerate radicals' first-order lowering is counted, from their PBE0 orbitals, or for a free atom from the DFT code's built-in PBE atom."}, "check_against_measurements": "This kind of step is unchecked, as the check had no such case. On 16 measured enthalpies of reductive elimination (of H2, CH4, SiH4 or a halogen, mostly from groups 13 and 14), ωB97M-V is off by a mean of 11 kJ/mol (3.7%), and passes the marks that were set beforehand.", "check_of_the_search": "Of 139 random reactions that were searched again, with 2.5 times the effort and other random starts, 0 of 263 species and 2 of 32 saddles came out over 4 kJ/mol lower. The largest fall in a barrier was 41 kJ/mol (13%). The reaction enthalpies moved by a mean of 0.1 kJ/mol (0.04%). That leaves out 1 whose repeat hadn't ended.", "products_less_reactants": {"enthalpy_at_298_K_kJ_per_mol": {"ωB97M-V": 63.6, "PBE0-D3(BJ)": 75.0, "r²SCAN-D4": 68.9, "ωB97M(2)": 65.6, "CCSD(T)": 59.5}, "agreement": "The 5 values agree on its sign. They span 15 kJ/mol, or 24% of ωB97M-V's.", "its_parts_kJ_per_mol": {"ωB97M-V electronic energy": 75.2, "spin–orbit shift": 0.0, "PBE0-D3(BJ) zero-point energy": -14.4, "heating to 298 K": 2.9}, "PBE0-D3(BJ)_entropy_at_298_K_J_per_mol_K": 153, "ωB97M-V_Gibbs_energy_at_1_bar_kJ_per_mol": {"298 K": 18, "500 K": -15, "700 K": -47}, "D3(BJ)_dispersion's_part_of_PBE0's_value_kJ_per_mol": 8.2}, "barrier": {"path": "One step, in the reactant's spin, in which a hydrogen moves from the alkyl group's second carbon to the ligand's donor atom, whose bond to that group breaks. No other mechanism was searched, and one may be faster.", "search": "It's the lowest found in 24 tries with the learned potential OrbMol-v2, refined in PBE0-D3(BJ). It was followed downhill to both sides in PBE0-D3(BJ) too.", "check_against_measurements": "This kind of step is unchecked, as the check had no such case. A check on 9 measured activation energies (of β-hydride elimination from alkyls of B, Al and Ga, and of the decay of SiH4, Si2H6 and GeH4) missed its marks, as only 5 gave a saddle in PBE0. With ωB97M-V added for such saddles, 9 of the same cases give one, and ωB97M-V is off by a mean of 10 kJ/mol (6.3%), and most on Si2H6, whose saddle lies under its products. Its changes between like molecules are 83% off, and too few are clear for a verdict.", "from_the_separate_reactants_to_the_saddle_without_tunnelling": {"enthalpy_at_298_K_kJ_per_mol": {"ωB97M-V": 249.6, "PBE0-D3(BJ)": 246.3, "r²SCAN-D4": 230.6, "ωB97M(2)": 253.0, "CCSD(T)": 256.1}, "agreement": "The 5 values agree on its sign. They span 25 kJ/mol, or 10% of ωB97M-V's.", "its_parts_kJ_per_mol": {"ωB97M-V electronic energy": 271.1, "spin–orbit shift": 0.0, "PBE0-D3(BJ) zero-point energy": -22.5, "heating to 298 K": 1.0}, "PBE0-D3(BJ)_entropy_at_298_K_J_per_mol_K": 9, "ωB97M-V_Gibbs_energy_at_1_bar_kJ_per_mol": {"298 K": 247, "500 K": 246, "700 K": 244}, "D3(BJ)_dispersion's_part_of_PBE0's_value_kJ_per_mol": 0.7}, "saddle_in_PBE0-D3(BJ)": {"imaginary_wavenumber_cm⁻¹": 1414, "breaking": [{"bond": "C–H", "length_Å": 1.284, "order": 0.47}, {"bond": "O–C", "length_Å": 2.106, "order": 0.3}], "forming": [{"bond": "O–H", "length_Å": 1.404, "order": 0.26}], "moving_hydrogen's_intrinsic_charge_e": 0.35, "centre's_intrinsic_charge_e": 0.34, "atoms_Å": "B 0.000 0.000 0.000; Cl 0.727 0.248 -1.600; Cl -0.243 1.455 1.003; C -2.329 -2.771 0.431; C -2.093 -1.845 1.439; O -0.369 -1.183 0.427; H -2.073 -3.809 0.601; H -1.262 -2.188 0.020; H -3.101 -2.565 -0.301; H -1.514 -2.096 2.317; H -2.539 -0.859 1.428"}}, "rates": {"method": "Transition-state theory for this one path, with no tunnelling or recrossing. It's capped where the step or its reverse would outrun the collisions of hard spheres 5 Å across. It's the forward rate alone, in the high-pressure limit, so a small molecule at a reactor's pressure can be far slower, and a surface far faster. The rates aren't checked against measurements, and an error of 10 kJ/mol changes one 8-fold at 300 °C. The methods share their entropies, whose error can be tenfold too, and isn't in the spread.", "200 °C": {"log10_of_the_rate_per_s": {"ωB97M-V": -14.2, "PBE0-D3(BJ)": -13.8, "r²SCAN-D4": -12.1, "ωB97M(2)": -14.5, "CCSD(T)": -14.9}, "spread_across_methods_in_powers_of_ten": 2.8, "in_ωB97M-V": {"set_by": "the saddle", "ΔH_kJ_per_mol": 251, "log10_of_the_prefactor_of_exp(−ΔH/RT)_per_s": 13.5}}, "300 °C": {"log10_of_the_rate_per_s": {"ωB97M-V": -9.3, "PBE0-D3(BJ)": -9.0, "r²SCAN-D4": -7.5, "ωB97M(2)": -9.6, "CCSD(T)": -9.9}, "spread_across_methods_in_powers_of_ten": 2.3, "in_ωB97M-V": {"set_by": "the saddle", "ΔH_kJ_per_mol": 251, "log10_of_the_prefactor_of_exp(−ΔH/RT)_per_s": 13.6}}, "400 °C": {"log10_of_the_rate_per_s": {"ωB97M-V": -5.8, "PBE0-D3(BJ)": -5.6, "r²SCAN-D4": -4.4, "ωB97M(2)": -6.1, "CCSD(T)": -6.3}, "spread_across_methods_in_powers_of_ten": 2.0, "in_ωB97M-V": {"set_by": "the saddle", "ΔH_kJ_per_mol": 251, "log10_of_the_prefactor_of_exp(−ΔH/RT)_per_s": 13.7}}}, "species": [{"species": "BCl2(OEt)", "name": "dichloro(ethoxy)borane", "formula": "C2H5BCl2O", "spin": "singlet", "starts_relaxed": {"by the learned potential": 32, "by DFT, until clearly higher": 2}, "in_PBE0-D3(BJ)": {"bonds_to_the_centre": [{"ligand": "Cl", "count": 1, "distances_Å": {"B–Cl": 1.765}, "bond_order": 1.12, "relaxed_force_constant_N_per_m": 322, "ligand's_intrinsic_charge_e": -0.12}, {"ligand": "Cl", "count": 1, "distances_Å": {"B–Cl": 1.753}, "bond_order": 1.15, "relaxed_force_constant_N_per_m": 348, "ligand's_intrinsic_charge_e": -0.1}, {"ligand": "OEt", "count": 1, "distances_Å": {"B–O": 1.33}, "bond_order": 1.21, "relaxed_force_constant_N_per_m": 694, "ligand's_intrinsic_charge_e": -0.13}], "angles_degrees": {"Cl–B–Cl": [119], "Cl–B–O": [118, 123]}, "centre's_charge_e": {"intrinsic": 0.34, "Bader": 2.18}, "dipole_moment_D": 2.62, "highest_filled_level_eV": -8.87, "orbital_gap_eV": 8.53, "zero_point_energy_kJ_per_mol": 205.6, "entropy_at_298_K_J_per_mol_K": 361, "strongest_harmonic_infrared_bands_[cm⁻¹,km/mol]": [[970, 385], [1312, 72], [1366, 267], [1406, 82], [1448, 176]], "atoms_Å": "B 0.000 0.000 0.000; Cl -0.828 0.415 -1.502; Cl 1.701 0.392 0.158; C -2.120 -2.409 0.507; C -1.978 -1.002 1.029; O -0.609 -0.596 1.022; H -1.508 -3.100 1.088; H -1.816 -2.468 -0.539; H -3.161 -2.728 0.577; H -2.297 -0.934 2.069; H -2.570 -0.301 0.438"}}, {"species": "BCl2(OH)", "name": "dichloro(hydroxy)borane", "formula": "HBCl2O", "spin": "singlet", "starts_relaxed": {"by the learned potential": 24, "by DFT, until clearly higher": 3}, "in_PBE0-D3(BJ)": {"bonds_to_the_centre": [{"ligand": "Cl", "count": 1, "distances_Å": {"B–Cl": 1.745}, "bond_order": 1.16, "relaxed_force_constant_N_per_m": 361, "ligand's_intrinsic_charge_e": -0.09}, {"ligand": "Cl", "count": 1, "distances_Å": {"B–Cl": 1.761}, "bond_order": 1.14, "relaxed_force_constant_N_per_m": 332, "ligand's_intrinsic_charge_e": -0.12}, {"ligand": "OH", "count": 1, "distances_Å": {"B–O": 1.341}, "bond_order": 1.2, "relaxed_force_constant_N_per_m": 681, "ligand's_intrinsic_charge_e": -0.16}], "angles_degrees": {"Cl–B–Cl": [120], "Cl–B–O": [119, 121]}, "centre's_charge_e": {"intrinsic": 0.37, "Bader": 2.19}, "dipole_moment_D": 1.74, "highest_filled_level_eV": -9.11, "orbital_gap_eV": 8.61, "zero_point_energy_kJ_per_mol": 57.0, "entropy_at_298_K_J_per_mol_K": 296, "strongest_harmonic_infrared_bands_[cm⁻¹,km/mol]": [[583, 114], [866, 240], [1131, 384], [1378, 293], [3886, 105]], "atoms_Å": "B 0.000 0.000 0.000; Cl 0.398 -1.693 -0.143; Cl -0.412 0.927 -1.440; O 0.016 0.567 1.215; H -0.214 1.499 1.204"}}, {"species": "C2H4", "name": "ethylene", "formula": "C2H4", "smiles": "C=C", "spin": "singlet"}], "run_times": ["search over shapes, conformers and spins, with the learned potential OrbMol-v2, 3 runs (5 to 11 atoms): 14 to 68 s each on 4 vCPUs (AMD EPYC).", "PBE0-D3(BJ) relaxations and vibrations, in the DFT code, 3 runs (5 to 11 atoms): 10 to 144 s each on 4 vCPUs (AMD EPYC).", "single points in four functionals, with PBE0's charges and bond orders, in the DFT code, 4 runs (5 to 11 atoms): 17 to 73 s each on 4 vCPUs (AMD EPYC).", "CCSD(T) in a triple-zeta basis, and MP2 in a quadruple-zeta one, in the DFT code, 2 runs (11 atoms): 38 to 46 s each on 16 vCPUs (AMD EPYC).", "CCSD(T) in a triple-zeta basis, and MP2 in a quadruple-zeta one, in the DFT code (5 atoms): 8 s on 8 vCPUs (AMD EPYC).", "CCSD(T) in a triple-zeta basis, and MP2 in a quadruple-zeta one, in the DFT code (6 atoms): 5 s on 4 vCPUs (AMD EPYC).", "search for the saddle point, with the learned potential OrbMol-v2 (11 atoms): 137 s on 4 vCPUs (AMD EPYC).", "PBE0-D3(BJ) saddle search and vibrations, in the DFT code (11 atoms): 429 s on 4 vCPUs (AMD EPYC)."]}